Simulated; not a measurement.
{"formula": "Pr4B4O11F2", "space_group": "C2/c", "property": "orbital make-up of the electronic states", "method": {"name": "r²SCAN, with Löwdin's projections of the states", "program": "our DFT code", "known_error": "In our tests on 61 crystals, our DFT code and VASP agreed within 0.05 eV on a centre and 1 point on a share nine times in ten, but another choice of orbitals often changes a share by 10 to 60% of itself, and typically moves a centre by 0.1 eV, or by 0.3 for an early metal's d and 0.7 for a metal's p."}, "notes": ["Our DFT code projects the states on free atoms' orbitals, made orthogonal by Löwdin's method, and our own script averages over energy, so counts and shares are approximate.", "A shell's centre is the mean energy of the middle 80% of its filled states, over all its element's atoms, and its marks are the means around their 10% and 90% points. Its count includes its share of the bonds, so a formally empty shell has one too.", "What a shell has below the lowest energy that is counted, as in the 2s bands of N, O and F, is left out, so its count can be short.", "Energies are from the valence-band top, and states are counted down to −12 eV. A shell may have gaps between its marks, so its centre is a mean and needn't be a level. Weight in a distant band can pull a mark far out, and the centre too.", "The shares of the highest filled and the lowest empty state are means over any states that are degenerate with them. Those within 0.3 eV can differ, since a flatter band nearby can outweigh that state.", "The rest of the states lies in shells that aren't named, such as most elements' outer s, or in no orbital, as between the atoms. Most metals' empty p shells aren't projected on, so their neighbours' counts and shares take in part of that weight.", "The d shell of Pr is wide enough to take in part of the neighbours' states, so its weight in the filled states can be too high.", "The remaining notes are on the crystal's structure and ground state.", "Pr is calculated as trivalent, with its 4f electrons held in the core, so their moment and levels are left out. Its PAW file is pslibrary's, regenerated with an added f projector that was set by agreement with VASP.", "Pr's filled 4f level can really lie above the anions' bands, and narrow the gap greatly.", "The gap in r²SCAN is usually too narrow, unless a real 4f level lies inside it."], "structure": {"cell": {"a": 14.004, "b": 4.737, "c": 14.065, "beta": 91.03}, "sites": [["Pr", "8f", 0.058, 0.0269, 0.3708], ["Pr", "8f", 0.2214, 0.0237, 0.128], ["B", "8f", 0.0922, 0.4831, 0.2153], ["B", "8f", 0.0942, 0.4496, 0.528], ["O", "4e", 0, 0.3618, 0.25], ["O", "8f", 0.0806, 0.1648, 0.5376], ["O", "8f", 0.0875, 0.3786, 0.1079], ["O", "8f", 0.0999, 0.2213, 0.7255], ["O", "8f", 0.1121, 0.444, 0.9399], ["O", "8f", 0.1698, 0.3206, 0.2575], ["F", "8f", 0.23, 0.0217, 0.4246]], "relaxed_in": "r²SCAN", "starting_structure": "a calculated one from the Materials Project"}, "values": {"filled_shells": {"Pr 5d": {"electrons_per_atom": 1.1, "centre_eV": -2.92, "lower_mark_eV": -5.4, "upper_mark_eV": -0.7}, "B 2p": {"electrons_per_atom": 1.0, "centre_eV": -4.68, "lower_mark_eV": -7.0, "upper_mark_eV": -2.6}, "O 2p": {"electrons_per_atom": 4.9, "centre_eV": -2.5, "lower_mark_eV": -5.8, "upper_mark_eV": -0.5}, "F 2p": {"electrons_per_atom": 5.6, "centre_eV": -3.71, "lower_mark_eV": -4.6, "upper_mark_eV": -2.6}}, "shares_within_0.3_eV_of_the_valence_band_top_percent": {"O 2p": 93, "Pr 5d": 4, "F 2p": 1, "the rest": 2}, "shares_within_0.3_eV_of_the_conduction_band_bottom_percent": {"Pr 5d": 81, "O 2p": 6, "B 2p": 5, "F 2p": 1, "the rest": 7}, "shares_of_the_highest_filled_state_percent": {"O 2p": 95, "Pr 5d": 2, "F 2p": 1, "the rest": 2}, "shares_of_the_lowest_empty_state_percent": {"Pr 5d": 85, "O 2p": 5, "B 2p": 2, "F 2p": 1, "the rest": 7}}, "ground_state": {"method": "r²SCAN", "program": "our DFT code", "energy_above_hull_meV_per_atom": 1, "magnetic_order_without_4f_moments": "none"}, "run_times": {"this_property": ["Our DFT code, r²SCAN single point with density of states (42 atoms, 108 k-points, 676-point k-mesh for the density of states): 2.6 min on 16 vCPUs (AMD EPYC)."]}}